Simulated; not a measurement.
{"formula": "Li4CeY3S8", "space_group": "R-3m", "property": "relaxed structure and formation energy", "method": {"name": "r²SCAN", "program": "dft", "known_error": "On compounds other than oxides and halides in our tests, it missed measured formation enthalpies by 0.06 eV per atom and volumes by 1.6% on average. Its competing phases and elements may have used any of our builds. Put on one zero, their energies agreed within 0.13 meV per atom in nine of ten, but about one magnetic run in fifty ended in another state."}, "notes": ["A learned potential took the relaxation's first steps, and DFT finished it. No distortion of lower symmetry was looked for, except any that an order of spins or orbitals brings, so the crystal may be unstable against one.", "The hull is built from a list of measured and predicted phases of these elements, in the same method. Most of those were relaxed by a learned potential and then loosely by DFT, which in a few left the potential's cell as it was.", "In our tests the cohesive energies of 22 transition metals missed by 0.4 eV per atom on average, and a compound carries its elements' errors in proportion.", "A label such as Li1 counts that element's sites, in the structure's order.", "The formation energy is relative to bcc Li, fcc Ce, hcp Y (ferromagnetic in r²SCAN, unlike the real metal; the moments lower that metal by about 40 meV per Y atom) and orthorhombic S₈.", "Our list of phases has no other structure of this formula, so none was compared.", "r²SCAN leaves the 4f electron of trivalent Ce at the Fermi level, which can make an insulator a metal. A partly filled 4f shell has several states in r²SCAN, and a calculation can end in one that is up to 0.1 eV per atom above the lowest.", "Beside the open 4f shell of trivalent Ce, Eu or Yb, the gap in r²SCAN usually opens at the 4f levels, and was 4 to 8 times too narrow in our tests on five oxides.", "r²SCAN can choose the wrong magnetic order, or give one to a crystal that really has none.", "The moment on Ce is the spin alone, without the orbital moment, which opposes the spin and is usually larger."], "caution": "Some of these results are doubtful; see the notes after them.", "structure": {"cell": {"a": 7.916, "c": 18.549}, "sites": [["Li", "3a", 0, 0, 0], ["Li", "9e", 0.5, 0, 0], ["Ce", "3b", 0, 0, 0.5], ["Y", "9d", 0.5, 0, 0.5], ["S", "6c", 0, 0, 0.2496], ["S", "18h", 0.1622, 0.8378, 0.0827]], "relaxed_in": "r²SCAN", "before_relaxation": {"source": "a calculated one from the Alexandria database", "space_group": "R-3m", "cell": {"a": 7.903, "c": 18.546}, "sites": [["Li", "3a", 0, 0, 0], ["Li", "9e", 0.5, 0, 0], ["Ce", "3b", 0, 0, 0.5], ["Y", "9d", 0.5, 0, 0.5], ["S", "6c", 0, 0, 0.2503], ["S", "18h", 0.1635, 0.8365, 0.0823]]}}, "values": {"formation_energy_eV_per_atom": -2.099, "energy_above_hull_meV_per_atom": 15, "cohesive_energy_eV_per_atom": 4.99, "band_gap_eV": 0.48, "density_g_per_cm3": 3.42, "volume_Å3_per_atom": 20.97, "magnetic_order": "ferromagnetic", "kind_of_order_is_decided_in_this_method": false, "net_moment_μB_per_formula_unit": 1.0, "dimensions_of_bonding": 3, "is_polar": false, "nearest_neighbours_Å": {"Li–S": 2.7, "Y–S": 2.74, "Ce–S": 2.82}, "neighbours": {"Li1": "6 S at 2.70 Å [LiS₆ octahedron]", "Li2": "6 S (2 at 2.76 and 4 at 2.78 Å) [LiS₆ octahedron, angles 86 to 94°]", "Ce": "6 S at 2.82 Å [CeS₆ octahedron]", "Y": "6 S (4 at 2.74 and 2 at 2.75 Å) [YS₆ octahedron]", "S1": "3 Y at 2.75 Å and 3 Li at 2.76 Å", "S2": "3 Li (1 at 2.70 and 2 at 2.78 Å), 2 Y at 2.74 Å and 1 Ce at 2.82 Å"}, "shortest_distances_of_other_pairs_Å": {"Li–Ce": 3.84, "Li–Y": 3.84, "Li–Li": 3.96, "Ce–Y": 3.96, "Y–Y": 3.96}, "lowest_mixture_of_other_formulas": [{"formula": "LiYS2", "space_group": "R-3m", "share_of_atoms": 0.75, "formation_energy_eV_per_atom": -2.123, "structure_is_from": "the Materials Project"}, {"formula": "LiCeS2", "space_group": "Pnma", "share_of_atoms": 0.25, "formation_energy_eV_per_atom": -2.09, "structure_is_by_analogy": true}], "energy_above_that_mixture_meV_per_atom": 15}, "notes_on_the_results": {"notes": ["Another state ties with parallel spins, which are shown by convention.", "Through its 6 S, Li1 shares edges with 6 Li and 6 Y, and corners with 6 Ce. Through its 6 S, Li2 shares edges with 6 Li, 2 Ce and 4 Y, and corners with 6 Y. Through its 6 S, Ce shares edges with 6 Li and 6 Y, and corners with 6 Li. Through its 6 S, Y shares edges with 6 Li, 2 Ce and 4 Y, and corners with 6 Li.", "The magnetic order is undecided, since the lowest states are too close to rank with confidence. The spins lie 7.7 Å or more apart and hardly couple, so they would be paramagnetic at all but the lowest temperatures.", "Whether the band gap is direct is left open, since the calculated cell is nearly 4 copies of a smaller one, whose bands it folds together."]}, "run_times": {"relaxation_and_ground_state": ["The learned potential PET-MAD, first guess at the structure, which DFT may not use (16 atoms): 8 s on 4 vCPUs (AMD EPYC).", "r²SCAN single point, 3 runs (16 atoms): from 10 s (4×4×4 k-mesh, light settings) to 27 s (3×3×3 k-mesh, spin-polarised) on 4 vCPUs, summing to 53 s.", "r²SCAN single point, 5 runs (spin-polarised): from 13 s (32 atoms, 32 k-points, light settings) to 43 s (32 atoms, 64 k-points) on 16 vCPUs, summing to 1.9 min.", "r²SCAN relaxation (16 atoms, 4×4×4 k-mesh, spin-polarised, 6 steps): 83 s on 16 vCPUs (Intel Xeon).", "r²SCAN single point (32 atoms, 32 k-points, spin-polarised, light settings): 34 s on 16 vCPUs (Intel Xeon).", "r²SCAN single point with band energies, 2 runs (16 atoms, 128 k-points, spin-polarised): 27 s (bands at 28 k-points) and 35 s (bands at 60 k-points) on 16 vCPUs.", "Together these used 82 vCPU-minutes."]}}